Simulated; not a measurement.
{"formula": "CoSnBr6", "space_group": "C2/c", "property": "one free layer's structure and bands, and the energy to peel it off the crystal", "method": {"name": "r²SCAN+U+rVV10 (U = 2.3 eV on Co), with HSE06 for the gap that is marked so", "program": "dft", "known_error": "Layers with moments or a Hubbard U are all but untested against measurement, and in our tests of r²SCAN+rVV10 on others its exfoliation energies lay within the wide scatter of measurements for three crystals and 35% under the one measurement for a fourth, the gaps of 11 monolayers were on average a fifth narrower than tunnelling spectra give on a substrate (which itself narrows them), and the ionisation energies of three dichalcogenides were within 0.15 eV of the usual values on a substrate, so that with the narrow gaps their affinities came out 0.4 to 0.6 eV too large, while wide-gap BN's ionisation energy was 1.5 eV too small. Those tests were all without HSE06."}, "notes": ["Here k is in the reciprocal vectors of the layer's cell.", "The layer's gap and levels depend on the Hubbard U, and on the program: in our tests on three such layers, two programs' gaps differed by 0.03 to 0.5 eV.", "The layer's other figures leave out spin–orbit coupling.", "The free layer keeps the order of spins that it has within the crystal, though the crystal as a whole is antiferromagnetic, and no other was tried.", "The shortest contact between the crystal's layers is Br–Br.", "The layer was relaxed with about 14 Å of vacuum between its images, keeping its symmetry, and wasn't tested for distortions or unstable vibrations. Its cell is converged to about 0.3% by its stress, with any steps made between relaxations in fixed cells.", "The space group and the ground state are the bulk crystal's, as are the sizes of the errors in the later notes, though their warnings about the method hold for the layer too.", "The remaining notes are on the crystal's structure and ground state.", "The crystal's structure is within 0.1 Å of space group P-31c.", "In our tests on five chlorides and bromides, the gap in r²SCAN with a U was up to 1.5 eV too narrow.", "r²SCAN+U+rVV10 can choose the wrong magnetic order, or give one to a crystal that really has none.", "With a U, an order of the d orbitals can distort a crystal far more than it really does."], "caution": "Some of these results are doubtful; see the notes after them.", "structure": {"free_layer": {"layer_group_in_its_standard_setting": "c211", "cell": {"a": 6.539, "b": 6.569, "gamma": 119.85}, "columns": ["element", "x", "y", "height_Å", "moment_within_its_sphere_μB"], "atoms": [["Co", 0.0035, 0.0071, 0.0, 2.67], ["Sn", 0.3365, 0.673, 0.0, 0.0], ["Br", 0.0229, 0.3372, -1.519, 0.04], ["Br", 0.3191, 0.9912, -1.506, 0.04], ["Br", 0.6744, 0.6915, -1.502, 0.04], ["Br", 0.0171, 0.6915, 1.502, 0.04], ["Br", 0.6721, 0.9912, 1.506, 0.04], ["Br", 0.3143, 0.3372, 1.519, 0.04]], "relaxed_in": "r²SCAN+U+rVV10 (U = 2.3 eV on Co)"}, "bulk_crystal": {"cell": {"a": 6.527, "b": 11.377, "c": 12.416, "beta": 90.37}, "sites": [["Co", "4e", 0, 0.0005, 0.25], ["Sn", "4e", 0, 0.3334, 0.25], ["Br", "8f", 0.149, 0.1656, 0.3723], ["Br", "8f", 0.1721, 0.1582, 0.8709], ["Br", "8f", 0.177, 0.4934, 0.3713]], "relaxed_in": "r²SCAN+U+rVV10 (U = 2.3 eV on Co)", "starting_structure": "a calculated one, made by putting other elements into a structure from the Materials Project or the Crystallography Open Database and relaxing it with the learned potential PET-OMat"}}, "values": {"exfoliation_energy_meV_per_Å2": 12.9, "exfoliation_energy_meV_per_atom": 60, "layer_band_gap_eV": 2.16, "layer_gap_is_direct": false, "layer_least_direct_gap_within_one_spin_eV": 2.36, "layer_valence_top_at": "Γ", "layer_conduction_bottom_at": "k = (0, 0.5)", "layer_band_gap_hse06_eV": 2.88, "layer_band_gap_with_spin_orbit_eV": 2.04, "layer_ionisation_energy_eV": 7.24, "layer_electron_affinity_eV": 5.07, "layer_magnetic_order": "ferromagnetic", "layer_net_moment_μB_per_formula_unit": 3.0, "layer_thickness_between_outermost_nuclei_Å": 3.04, "layer_strain_when_freed_percent": 0.2, "layer_spacing_in_the_crystal_Å": 6.21, "shortest_contact_between_layers_Å": 3.83}, "ground_state": {"method": "r²SCAN+U+rVV10", "program": "dft", "energy_above_hull_meV_per_atom": 0, "magnetic_order": "antiferromagnetic"}, "notes_on_the_results": {"notes": ["The edges of the layer's gap belong to opposite spins.", "Where the edges lie is less sure than the gap, since other valleys may come close.", "In HSE06, by the DFT code, at the same positions and without spin–orbit coupling, the layer's gap is 2.88 eV. The crystal's gap in HSE06 is 2.88 eV.", "In the DFT code's r²SCAN+U+rVV10, the layer's gap is 2.04 eV with spin–orbit coupling and 2.16 eV without. The run with the coupling was started with the spins along the layer's normal.", "Another pattern of opposed spins may be lower in the crystal.", "Its electrons with a Hubbard U keep the orbitals that they fill in the crystal.", "The remaining notes are on the crystal's structure and ground state.", "The crystal's relaxation began in space group P-31c with 16 atoms in the primitive cell, and didn't keep that symmetry."]}, "run_times": {"this_property": ["r²SCAN+U+rVV10 single point, 8 runs (16 atoms, 48 k-points, spin-polarised): 22 to 45 s each on 16 vCPUs (Intel Xeon), summing to 4.3 min.", "r²SCAN+U+rVV10 single point, 2 runs (8 atoms, 16 k-points, spin-polarised, cell with vacuum): 36 to 66 s each on 4 vCPUs (Intel Xeon).", "r²SCAN+U+rVV10 relaxation in a fixed cell, 4 runs (8 atoms, 16 k-points, spin-polarised, cell with vacuum): from 27 s (4 steps) to 35 s (5 steps) on 16 vCPUs (Intel Xeon), summing to 2.0 min.", "r²SCAN+U+rVV10 single point with band energies, 5 runs (8 atoms, spin-polarised, cell with vacuum): from 18 s (12 k-points, bands at 15 k-points) to 38 s (16 k-points, bands at 20 k-points) on 16 vCPUs (Intel Xeon), summing to 2.1 min.", "HSE06 single point with band energies, 2 runs (spin-polarised): 2.1 min (8 atoms, 12 k-points, bands at 3 k-points, cell with vacuum) and 2.6 min (16 atoms, 24 k-points, bands at 2 k-points) on 16 vCPUs (Intel Xeon).", "r²SCAN+U+rVV10+SOC single point with band energies, 2 runs (8 atoms, 12 k-points, cell with vacuum): 28 s (bands at 15 k-points) and 30 s (with a search for the band edges over many further k-points) on 16 vCPUs (Intel Xeon).", "Together these used 3.9 vCPU-hours."]}}